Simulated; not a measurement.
{"formula": "K2SrGeO4", "space_group": "I-4", "property": "relaxed structure and formation energy", "method": {"name": "r²SCAN", "program": "dft", "known_error": "On oxides and halides in our tests, it missed measured formation enthalpies by 0.07 eV per atom and volumes by 1% on average. Its competing phases and elements may have used any of our builds. Put on one zero, their energies agreed within 0.13 meV per atom in nine of ten, but about one magnetic run in fifty ended in another state."}, "notes": ["A learned potential took the relaxation's first steps, and DFT finished it. No distortion of lower symmetry was looked for, except any that an order of spins or orbitals brings, so the crystal may be unstable against one.", "The hull is built from a list of measured and predicted phases of these elements, in the same method. Most of those were relaxed by a learned potential and then loosely by DFT, which in a few left the potential's cell as it was.", "A label such as K1 counts that element's sites, in the structure's order.", "The formation energy is relative to bcc K, fcc Sr (ferromagnetic in r²SCAN, unlike the real metal; the moments lower that metal by about 8 meV per Sr atom), diamond Ge and O₂ molecules.", "Our list of phases has no other structure of this formula, so none was compared.", "The gap in r²SCAN is typically 20 to 30% too narrow, by our tests."], "values": {"formation_energy_eV_per_atom": -2.167, "energy_above_hull_meV_per_atom": 58, "cohesive_energy_eV_per_atom": 4.51, "band_gap_eV": 3.7, "gap_is_direct": false, "least_direct_gap_eV": 3.79, "density_g_per_cm3": 3.39, "volume_Å3_per_atom": 18.51, "magnetic_order": "none", "dimensions_of_bonding": 3, "is_polar": false, "nearest_neighbours_Å": {"Ge–O": 1.77, "Sr–O": 2.37, "K–O": 2.6}, "neighbours": {"K1": "4 O at 2.60 Å [KO₄, with angles of 100 and 131°]", "K2": "8 O (4 at 2.94 and 4 at 3.46 Å)", "Sr": "4 O at 2.37 Å [SrO₄ tetrahedron, angles 102 to 125°]", "Ge": "4 O at 1.77 Å [GeO₄ tetrahedron, angles 106 to 116°]", "O": "1 Ge at 1.77 Å, 1 Sr at 2.37 Å and 3 K (1 at 2.60, 1 at 2.94 and 1 at 3.46 Å)"}, "shortest_distances_of_other_pairs_Å": {"K–K": 3.64, "K–Sr": 3.64, "K–Ge": 3.64, "Sr–Ge": 3.64}, "lowest_mixture_of_other_formulas": [{"formula": "K4GeO4", "space_group": "P-1", "share_of_atoms": 0.562, "formation_energy_eV_per_atom": -1.819, "structure_is_from": "the Materials Project"}, {"formula": "Sr2GeO4", "space_group": "Pna2_1", "share_of_atoms": 0.438, "formation_energy_eV_per_atom": -2.746, "structure_is_from": "the Materials Project"}], "energy_above_that_mixture_meV_per_atom": 58}, "structure": {"cell": {"a": 6.048, "c": 8.096}, "sites": [["K", "2a", 0, 0, 0], ["K", "2c", 0, 0.5, 0.25], ["Sr", "2b", 0, 0, 0.5], ["Ge", "2d", 0, 0.5, 0.75], ["O", "8g", 0.1591, 0.3089, 0.6345]], "relaxed_in": "r²SCAN", "before_relaxation": {"source": "a calculated one from the Alexandria database", "space_group": "I-4", "cell": {"a": 5.983, "c": 8.73}, "sites": [["K", "2a", 0, 0, 0], ["K", "2c", 0, 0.5, 0.25], ["Sr", "2b", 0, 0, 0.5], ["Ge", "2d", 0, 0.5, 0.75], ["O", "8g", 0.1589, 0.3036, 0.6394]]}}, "notes_on_the_results": {"notes": ["Through its 4 O, Sr shares corners with 4 Ge. Through its 4 O, Ge shares corners with 4 Sr. That count leaves out K.", "No moments survive from a start with parallel spins.", "The band gap is indirect, from a point near k = (0.02, 0.6, 0) to Γ. The least direct gap lies at Γ. Here k is in the reciprocal axes of the conventional cell."]}, "run_times": {"relaxation_and_ground_state": ["The learned potential PET-MAD, first guess at the structure, which DFT may not use (8 atoms): 20 s on 4 vCPUs (Intel Xeon).", "r²SCAN single point, 2 runs (8 atoms): 12 s (4×4×4 k-mesh, spin-polarised) and 29 s (288 k-points) on 4 vCPUs (Intel Xeon).", "r²SCAN relaxation (8 atoms, 4×4×4 k-mesh, 7 steps): 22 s on 4 vCPUs (Intel Xeon).", "r²SCAN single point with band energies, 2 runs (8 atoms, 4×4×4 k-mesh): 14 s (bands at 13 k-points) and 27 s (bands at 76 k-points) on 4 vCPUs (Intel Xeon).", "Together these used 8.3 vCPU-minutes."]}}